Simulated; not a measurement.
{"formula": "Ba4Y2Cu5FeO14", "space_group": "Cmmm", "property": "relaxed structure and formation energy", "method": {"name": "r²SCAN+U (U = 3 eV on Cu and 2.5 eV on Fe)", "program": "dft", "known_error": "On oxides, oxysalts and halides of mono- and divalent Cu in our tests, each left out of the fit of its elements' energies, it missed measured formation enthalpies by 0.02 eV per atom on average. Its competing phases and elements may have used any of our builds. Put on one zero, their energies agreed within 0.13 meV per atom in nine of ten, but about one magnetic run in fifty ended in another state."}, "notes": ["The hull is built from a list of measured and predicted phases of these elements, in the same method. Most of those were relaxed by a learned potential and then loosely by DFT, which in a few left the potential's cell as it was.", "The energies of the metals with a U, and of O₂, F₂ and Cl₂, each have a shift that is fitted to measured formation enthalpies.", "The states at the Fermi level are averaged over about 0.1 eV.", "A label such as Cu1 counts that element's sites, in the structure's order.", "r²SCAN+U can choose the wrong magnetic order, or give one to a crystal that really has none."], "caution": "Some of these results are doubtful; see the notes after them.", "structure": {"cell": {"a": 7.732, "b": 23.451, "c": 3.842}, "sites": [["Ba", "8p", 0.2486, 0.4067, 0], ["Y", "4e", 0.25, 0.25, 0], ["Cu", "2c", 0.5, 0, 0.5], ["Cu", "4j", 0, 0.1792, 0.5], ["Cu", "4j", 0, 0.3213, 0.5], ["Fe", "2d", 0, 0, 0.5], ["O", "4h", 0.2483, 0, 0.5], ["O", "4i", 0, 0.1893, 0], ["O", "4i", 0, 0.3109, 0], ["O", "4j", 0, 0.0777, 0.5], ["O", "4j", 0, 0.4209, 0.5], ["O", "8q", 0.25, 0.1894, 0.5]], "relaxed_in": "r²SCAN+U (U = 3 eV on Cu and 2.5 eV on Fe)", "before_relaxation": {"source": "a calculated one from the Materials Project", "space_group": "C2/m", "cell": {"a": 7.773, "b": 23.931, "c": 3.855, "beta": 90}, "sites": [["Ba", "8j", 0.2482, 0.0932, 0.9995], ["Y", "4e", 0.25, 0.25, 0], ["Cu", "2c", 0, 0, 0.5], ["Cu", "4h", 0, 0.179, 0.5], ["Cu", "4h", 0, 0.3208, 0.5], ["Fe", "2d", 0, 0.5, 0.5], ["O", "4g", 0, 0.1898, 0], ["O", "4g", 0, 0.3098, 0], ["O", "4h", 0, 0.0788, 0.5], ["O", "4h", 0, 0.4219, 0.5], ["O", "4i", 0.249, 0, 0.4388], ["O", "8j", 0.2498, 0.1901, 0.4991]]}}, "values": {"formation_energy_eV_per_atom": -2.174, "energy_above_hull_meV_per_atom": 31, "band_gap_eV": 0.0, "states_at_fermi_level_per_eV_per_atom": 0.17, "unenhanced_sommerfeld_coefficient_mJ_per_K2_per_mol_of_atoms": 0.4, "density_g_per_cm3": 6.31, "volume_Å3_per_atom": 13.4, "magnetic_order": "antiferromagnetic", "kind_of_order_is_decided_in_this_method": true, "net_moment_μB_per_formula_unit": 0.0, "dimensions_of_bonding": 3, "is_polar": false, "nearest_neighbours_Å": {"Fe–O": 1.82, "Cu–O": 1.85, "Y–O": 2.39, "Ba–O": 2.74}, "neighbours": {"Ba": "10 O at 2.74 to 2.97 Å", "Y": "8 O (4 at 2.39 and 4 at 2.40 Å) [YO₈ cube]", "Cu1": "4 O (2 at 1.85 and 2 at 1.95 Å) [CuO₄ square]", "Cu2 and Cu3": "5 O (4 at 1.94 to 1.95 and 1 at 2.34 to 2.38 Å) [CuO₅ square pyramid]", "Fe": "4 O (2 at 1.82 and 2 at 1.92 Å) [FeO₄ square]", "O1": "1 Fe at 1.92 Å, 1 Cu at 1.95 Å (Fe–O–Cu 180°) and 4 Ba at 2.91 Å", "O2, O3 and O6": "2 Cu at 1.94 to 1.95 Å (165 to 166° apart), 2 Y at 2.39 to 2.40 Å and 2 Ba at 2.96 to 2.97 Å", "O4": "1 Fe at 1.82 Å, 1 Cu at 2.38 Å (Fe–O–Cu 180°) and 4 Ba at 2.76 Å", "O5": "2 Cu at 1.85 and 2.34 Å (180° apart) and 4 Ba at 2.74 Å"}, "shortest_distances_of_other_pairs_Å": {"Y–Cu": 3.19, "Cu–Cu": 3.33, "Ba–Cu": 3.38, "Ba–Fe": 3.5, "Ba–Y": 3.67, "Ba–Ba": 3.84, "Y–Y": 3.84, "Fe–Fe": 3.84, "Cu–Fe": 3.87}, "lowest_mixture_of_other_formulas": [{"formula": "BaYFeO4", "space_group": "Pnma", "share_of_atoms": 0.269, "formation_energy_eV_per_atom": -2.96, "structure_is_from": "the Materials Project"}, {"formula": "BaCuO2", "space_group": "Cmcm", "share_of_atoms": 0.231, "formation_energy_eV_per_atom": -1.914, "structure_is_from": "the Materials Project"}, {"formula": "Ba2Cu3O6", "space_group": "P2/m", "share_of_atoms": 0.211, "formation_energy_eV_per_atom": -1.617, "structure_is_from": "Alexandria"}, {"formula": "BaY2CuO5", "space_group": "Pnma", "share_of_atoms": 0.173, "formation_energy_eV_per_atom": -3.066, "structure_is_from": "the Materials Project"}, {"formula": "CuO", "space_group": "C2/c", "share_of_atoms": 0.115, "formation_energy_eV_per_atom": -0.813, "structure_is_from": "the Materials Project"}], "energy_above_that_mixture_meV_per_atom": 31}, "notes_on_the_results": {"notes": ["DFT reaches this structure both by itself and after a learned potential has taken the relaxation's first steps. No distortion of lower symmetry was looked for, except any that an order of spins or orbitals brings, so the crystal may be unstable against one.", "The crystal's relaxation began in space group C2/m with 26 atoms in the primitive cell, and ended within 0.03 Å of the higher symmetry of space group Cmmm.", "Through its 10 O, Ba shares faces with 4 Ba, 1 Y and 4 Cu, edges with 1 Ba, 2 Cu and 2 Fe, and corners with 6 Ba and 4 Y. Through its 8 O, Y shares faces with 2 Ba, edges with 4 Y and 8 Cu, and corners with 8 Ba. Through its 4 O, Cu1 shares edges with 8 Ba, and corners with 2 Cu (Cu–O–Cu 180°) and 2 Fe. Through its 5 O, Cu2 shares faces with 4 Ba, edges with 4 Y, and corners with 4 Cu (Cu–O–Cu 166°) and 1 Fe. Through its 5 O, Cu3 shares faces with 4 Ba, edges with 4 Y, and corners with 5 Cu (Cu–O–Cu 165 to 180°). Through its 4 O, Fe shares edges with 8 Ba, and corners with 4 Cu.", "The formation energy is relative to bcc Ba, hcp Y (ferromagnetic in r²SCAN, unlike the real metal; the moments lower that metal by about 40 meV per Y atom), Cu's fitted energy, Fe's fitted energy and O₂'s fitted energy.", "No other structure of this formula was found to lie lower.", "Occupations of the d shells' natural orbitals, out of 1 for each spin, with U = 3 eV on Cu and 2.5 eV on Fe: Cu1, majority 1.00 × 3, 0.97, 0.80 and minority 1.00 × 2, 0.99, 0.97, 0.57; Cu3, majority 1.00 × 3, 0.97, 0.96 and minority 1.00 × 3, 0.97, 0.45; Cu2, majority 1.00 × 3, 0.98, 0.96 and minority 1.00 × 3, 0.97, 0.44; Fe, majority 1.00 × 3, 0.95, 0.62 and minority 0.89, 0.33, 0.17, 0.13, 0.08.", "The electrons with a U may settle in several states, and this is the lowest that a search found in this cell.", "The crystal comes out as a metal with its U, which suits insulators: a U favours moments, and an order of charges or orbitals that would open a gap can be missed."]}, "run_times": {"relaxation_and_ground_state": ["The learned potential PET-OMat, first guess at the structure, which DFT may not use (26 atoms): 9 s on 4 vCPUs (Intel Xeon).", "r²SCAN+U single point, 5 runs (26 atoms, 24 k-points, spin-polarised): 62 to 73 s each on 4 vCPUs (Intel Xeon), summing to 5.5 min.", "r²SCAN+U single point, 53 runs (spin-polarised, light settings): from 15 s (26 atoms, 72 k-points) to 6.4 min (52 atoms, 36 k-points) on 16 vCPUs, summing to 52 min.", "r²SCAN+U search for the lowest filling of the orbitals, 2 runs (26 atoms, 10 k-points, spin-polarised, light settings): 14 min each on 4 vCPUs (Intel Xeon).", "r²SCAN+U search for the lowest filling of the orbitals (52 atoms, 6 k-points, spin-polarised, light settings): 51 s on 16 vCPUs (Intel Xeon).", "r²SCAN+U relaxation, 5 runs (spin-polarised): from 25 s (26 atoms, 48 k-points, 6 steps) to 5.2 min (52 atoms, 135 k-points, 4 steps) on 16 vCPUs, summing to 12 min.", "r²SCAN+U single point (26 atoms, 72 k-points, light settings): 34 s on 16 vCPUs (Intel Xeon).", "r²SCAN+U single point with band energies (52 atoms, 135 k-points, bands at 94 k-points, spin-polarised): 5.9 min on 16 vCPUs (Intel Xeon).", "Together these used 21 vCPU-hours."]}}